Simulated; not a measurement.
{"formula": "Na3Ca4(PO4)3(TeO3)", "space_group": "P6_3", "property": "band gap under pressure", "method": {"name": "r²SCAN, from cells of slightly less and more volume with the shape and atoms relaxed, at 0 K", "program": "dft", "known_error": "In our tests of r²SCAN on nine mostly stiff crystals without moments, the gap's dE/d ln V was on average 1.0 eV from the measured one and its dE/dP 7 meV per GPa, though a soft crystal's error per GPa can be many times that."}, "notes": ["The slopes leave out spin–orbit coupling, which can change them.", "The remaining notes are on the crystal's structure and ground state.", "The gap in r²SCAN is typically 20 to 30% too narrow, by our tests."], "caution": "Some of these results are doubtful; see the notes after them.", "structure": {"cell": {"a": 10.698, "c": 6.917}, "sites": [["Na", "6c", 0.1589, 0.3392, 0], ["Ca", "2a", 0, 0, 0.2679], ["Ca", "6c", 0.056, 0.5403, 0.7288], ["P", "6c", 0.1662, 0.8198, 0.4891], ["Te", "2b", "1/3", "2/3", 0.1727], ["O", "6c", 0.0598, 0.6634, 0.4302], ["O", "6c", 0.08, 0.9007, 0.5229], ["O", "6c", 0.0981, 0.3766, 0.3315], ["O", "6c", 0.161, 0.6157, 0.0404], ["O", "6c", 0.1903, 0.4261, 0.6788]], "relaxed_in": "r²SCAN", "starting_structure": "a calculated one from the Materials Cloud three-dimensional crystals database, as copied in the data set Massive Atomic Diversity"}, "values": {"gap_slope_with_pressure_meV_per_GPa": -1.8, "gap_slope_with_log_volume_eV": 0.12, "least_direct_gap_slope_with_log_volume_eV": 0.22, "hydrostatic_bulk_modulus_GPa": 68.5}, "ground_state": {"method": "r²SCAN", "program": "dft", "energy_above_hull_meV_per_atom": 0, "band_gap_eV": 5.27, "band_gap_with_spin_orbit_eV": 5.26, "magnetic_order": "none"}, "notes_on_the_results": {"notes": ["With 2% less and more volume (steps of 0.02 in ln V), and the shape and atoms relaxed, the pressure changes by +1.42 and −1.32 GPa, which is a bulk modulus of 68.5 GPa. Each 1% of volume changes a by 0.26% and c by 0.48%.", "The r²SCAN gap changes by −2 meV when squeezed and by +3 meV when stretched, so dE/d ln V is 0.12 eV and dE/dP is −1.8 meV per GPa.", "The least direct gap changes by −2 meV when squeezed and by +7 meV when stretched, so its dE/d ln V is 0.22 eV and its dE/dP is −3.2 meV per GPa. The two sides differ, so that slope is rough.", "Its elastic constants didn't settle whether the structure is mechanically stable, and these results are for it with its symmetry kept.", "A slope of under 1 eV in the volume is within the method's error, so even its sign is unsure."]}, "run_times": {"this_property": ["r²SCAN relaxation in a fixed cell, 7 runs (52 atoms, 96 k-points): from 61 s (4 steps) to 2.7 min (6 steps) on 16 vCPUs (Intel Xeon), summing to 13 min.", "r²SCAN single point with band energies, 3 runs (52 atoms, 36 k-points): from 77 s (bands at 33 k-points) to 98 s (bands at 32 k-points) on 16 vCPUs (Intel Xeon), summing to 4.3 min.", "Together these used 4.5 vCPU-hours."]}}